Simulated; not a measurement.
{"title": "AsCl₃(g) → AsCl₂* + Cl*, at two neighbouring rebonded atoms at a step's foot (bare Si and bare Si) on otherwise H-covered Si(001)-2×1 with rebonded SB steps", "sort": "dissociative adsorption", "process": "epitaxy on Si from the vapour, or its doping, pretreatment or contamination", "equation": "AsCl₃(g) → AsCl₂* + Cl*", "surface": "H-covered Si(001)-2×1 with rebonded SB steps: a strip of the top layer, three dimers long, that repeats every eight surface spacings. The steps cross its dimer rows, and the lower terrace's first atoms are bonded to their edges. Each dangling bond bears H, except at the reacting site. The site is two neighbouring rebonded atoms at a step's foot (Si and Si), which are bare. What it costs to uncover a site isn't counted. In the equation, * marks a group on the surface.", "molecules": ["arsenic trichloride"], "series": [{"series": "dissociative adsorption, as the face changes (reaction: AsCl₃(g) → AsCl₂* + Cl*; crystal: Si; cover of the other sites: H)", "what_changes": "the face", "here": "(001)-2×1 with rebonded SB steps, at two neighbouring rebonded atoms at a step's foot (bare Si and bare Si)"}, {"series": "dissociative adsorption, as the reaction changes (crystal: Si; face: (001)-2×1 with rebonded SB steps; cover of the other sites: H; at two neighbouring rebonded atoms at a step's foot (bare Si and bare Si))", "what_changes": "the reaction", "here": "AsCl₃(g) → AsCl₂* + Cl*"}], "method": {"slab": "The slab has 7 atomic layers, and was built at the bulk's r²SCAN+rVV10 lattice constants. Its lowest two layers are held, as is the underside's ending of H. The top's reconstruction and cover were chosen, and weren't tested against others. For this record DFT relaxed all but the 128 held atoms of the slab's 294 (Si₂₀₄H₉₀), in a periodic cell of 15.37 by 30.75 Å at 90° (4.73 nm²) that is 27.5 Å high.", "dft": "Plane-wave PAW DFT in our DFT code, with a cutoff of 510 eV (around which the plane waves fade out), the single k-point (0.25, 0.25), Gaussian smearing of 0.02 eV and a dipole correction. Each gas is one molecule in a box, at the same cutoff. Structures were converged on r²SCAN+rVV10's own forces, to 0.03 eV/Å unless a doubt says otherwise, by our optimiser, in which a learned potential only chooses the next point. Each energy is then a single point with a search for lower electronic states, magnetic ones included. The values in HSE06-D3(BJ), rev-vdW-DF2, RPBE and ωB97M-V are such single points on r²SCAN+rVV10's structures, and not those methods' own minima or saddles. RPBE has no dispersion term, so can put a state that dispersion binds, as it does a large adsorbed molecule, far too high.", "search": "Paths were searched with the potential PET-MAD (PET-MAD-S 1.6, learned from r²SCAN without spin), with D3(BJ) added. From 2 choices of reacting atoms it relaxed 80 poses with the bonds half made, tried to climb from 16 of them to saddles, and drove the bonds from 10 other starts, and found 10 paths, repeats included. One of the lowest paths was then tried in DFT. A lower path, or another reaction altogether, may exist. Any barrier between the gas and the path's start wasn't searched for in DFT.", "zero_point_terms": "They are harmonic, from the vibrations of 11 atoms at and around the reacting bonds, with all the others held. Each is for r²SCAN+rVV10's own states, and needn't suit a method whose value is between others."}, "known_errors": ["This sort of step missed our check against measurements. Against 3 measured activation energies of hydrides' and HCl's sticking on Si(001) and Ge(001), with zero-point terms added and the lowest of our mechanisms for each, r²SCAN+rVV10 was off by 0.33 eV on average (98% of their mean size), and too low in each. On the same structures the error was 0.26 eV (77%) in HSE06-D3(BJ), 0.21 eV (62%) in rev-vdW-DF2, 0.19 eV (57%) in RPBE. An apparent activation energy of sticking is only a rough measure of the saddle's energy from the gas.", "In 94 random steps of this kind, a second search with two to four times the tries found a path more than 0.1 eV lower, or one with no barrier, in 6, where barriers averaged 1.0 eV. Six slower ones hadn't ended, and neither search can find a mechanism that wasn't among its routes.", "On our structures, mostly of non-metals, VASP's single points repeated 133 of r²SCAN+rVV10's barriers to 0.008 eV on average (1% of their mean size), and 159 reaction energies to 0.012 eV (1%). A finer k-mesh moved such values by under 0.01 eV on average (under 1%), and by 0.17 eV at most.", "Energies are electronic ones, extrapolated to no smearing, with no zero-point, thermal or entropy terms and no spin–orbit coupling. They hold for this slab and coverage, and the slab's size wasn't varied for this case."], "reacting_bonds": {"site_and_mechanism": "AsCl₂ goes to a surface Si atom and Cl to the other", "bonds_to_form": ["As295–Si24", "Cl296–Si23"], "bonds_to_break": ["As295–Cl296"]}, "outcome": "No barrier was found along this path. DFT followed it downhill to the reacted state. It starts 0.26 eV below the reactants apart, with the gas's nearest atom 3.2 Å from one of the surface's. The gas can also stay whole, as the adsorbed complex, and the barrier from that is unknown.", "values": [{"quantity": "barrier from the path's start to its end", "definition": "No saddle was found, in r²SCAN+rVV10. The other methods didn't test that.", "eV": {"r²SCAN+rVV10": 0.0}}, {"quantity": "adsorption energy", "definition": "The energy of the adsorbed complex less that of the reactants apart. It's negative where the gas binds. In that state Si24–As295 formed already, though none of the step's bonds has parted. Only places near the reacting sites were searched.", "eV": {"r²SCAN+rVV10": -1.55, "HSE06-D3(BJ)": -1.72, "rev-vdW-DF2": -1.66, "RPBE": -0.49, "ωB97M-V": -1.67}, "agreement": "The slab's 4 methods with dispersion agree on the sign, and span 0.17 eV, or 11% of r²SCAN+rVV10's value. RPBE, without dispersion, has the same sign as r²SCAN+rVV10.", "zero_point_term_to_add_eV": {"r²SCAN+rVV10": 0.02}}, {"quantity": "reaction energy", "definition": "The energy of the path's end less that of the reactants apart. It's negative where the step releases energy. The product is the minimum in which this path ends, and may not be the lowest.", "eV": {"r²SCAN+rVV10": -3.29, "HSE06-D3(BJ)": -3.53, "rev-vdW-DF2": -3.24, "RPBE": -2.46, "ωB97M-V": -3.73}, "agreement": "The slab's 4 methods with dispersion agree on the sign, and span 0.49 eV, or 15% of r²SCAN+rVV10's value. RPBE, without dispersion, has the same sign as r²SCAN+rVV10.", "zero_point_term_to_add_eV": {"r²SCAN+rVV10": 0.04}}, {"quantity": "reaction energy to the lowest product found", "definition": "The same equation's energy, to the lowest product of a separate search over sites and conformers, which a learned potential proposed and DFT relaxed. No path to that product was calculated. This case's series take this value. Its route or site, before it relaxed: AsCl₂ goes to a surface Si atom and Cl to the other. In it Si23 is bonded to Cl296, Si55, Si54 and Si27; Si24 is bonded to Si55, Si56, As295 and Si28; As295 is bonded to Cl298, Cl297 and Si24; Cl296 is bonded to Si23.", "eV": {"r²SCAN+rVV10": -3.45, "HSE06-D3(BJ)": -3.71, "rev-vdW-DF2": -3.4, "RPBE": -2.51, "ωB97M-V": -3.94}, "agreement": "The slab's 4 methods with dispersion agree on the sign, and span 0.54 eV, or 16% of r²SCAN+rVV10's value. RPBE, without dispersion, has the same sign as r²SCAN+rVV10."}], "states": {"about": "All of these are r²SCAN+rVV10's, unless a key names another method. An atom's number is its place in the cell, and a bonded neighbour is any atom within about 1.3 times the sum of the covalent radii, which at a saddle can be a mere contact. Energies count from the surface before the step, with any arriving gas far away. Bader's charges are left out where their basins were doubtful, and on a slab with covalent bonds between like atoms, where their signs can mislead. Löwdin's are on another scale, and are too positive by the electrons that their orbitals miss, as their mean shows. Atoms' moments are Hirshfeld's. A slab's gap and edges are those of the whole thin slab at its k-points, surface states and underside included, so they aren't the material's own. Those points omit Γ, so they can overstate even the slab's gap, and serve only to compare states. Where a molecule has no bound empty level, its LUMO is a state of its box. The dipole is the whole cell's, and is positive where its positive end is on top.", "in_order": [{"state": "the surface before the step", "is": "a minimum", "bonded_neighbours_Å": {"Si23": "Si55 2.37, Si54 2.38, Si27 2.50", "Si24": "Si55 2.37, Si56 2.38, Si28 2.50"}, "loewdin_charges_e": {"Si23": 0.04, "Si24": 0.04, "mean of all atoms": 0.04}, "moments_muB": {"cell": 0.0, "Si24": 0.59, "Si23": -0.59}, "gap_eV": {"r²SCAN+rVV10": 1.2, "HSE06-D3(BJ)": 1.56}, "band_edges_from_the_vacuum_eV": {"r²SCAN+rVV10": {"highest_filled": -5.09, "lowest_empty": -3.89}, "HSE06-D3(BJ)": {"highest_filled": -5.27, "lowest_empty": -3.71}}, "dipole_e_Å": 0.45}, {"state": "the arriving gas", "is": "a molecule of AsCl₃", "lengths_Å": {"As295–Cl296": 2.18}, "bonded_neighbours_Å": {"As295": "Cl296 2.18, Cl297 2.18, Cl298 2.18", "Cl296": "As295 2.18"}, "loewdin_charges_e": {"As295": 0.83, "Cl296": -0.2, "mean of all atoms": 0.06}, "homo_lumo_gap_eV": {"r²SCAN+rVV10": 5.17, "HSE06-D3(BJ)": 5.93}}, {"state": "the adsorbed complex", "is": "a minimum off the path, the lowest that was found with the gas whole, which may lie at another site", "energy_eV": -1.55, "lengths_Å": {"As295–Cl296": 2.2, "As295–Si24": 2.57, "As295–Si23": 2.57}, "bonded_neighbours_Å": {"Si23": "Si55 2.38, Si54 2.43, Si27 2.50, As295 2.57", "Si24": "Si55 2.38, Si56 2.43, Si28 2.50, As295 2.57", "As295": "Cl296 2.20, Cl298 2.40, Cl297 2.41, Si24 2.57, Si23 2.57", "Cl296": "As295 2.20"}, "loewdin_charges_e": {"Si23": 0.16, "Si24": 0.15, "As295": 0.65, "Cl296": -0.2, "mean of all atoms": 0.04}, "gap_eV": {"r²SCAN+rVV10": 1.25, "HSE06-D3(BJ)": 1.68}, "dipole_e_Å": -0.09, "other_bonds_since_the_reactants": "Si23–As295 formed"}, {"state": "the path's start", "is": "no minimum, but the point from which DFT's free relaxation began, as the potential's search placed it", "energy_eV": -0.26, "lengths_Å": {"As295–Si24": 4.27, "Cl296–Si23": 3.68, "As295–Cl296": 2.18}}, {"state": "the path's end", "is": "a minimum", "energy_eV": -3.29, "lengths_Å": {"As295–Si24": 2.44, "Cl296–Si23": 2.09, "As295–Cl296": 3.42}, "bonded_neighbours_Å": {"Si23": "Cl296 2.09, Si55 2.39, Si54 2.39, Si27 2.51", "Si24": "Si55 2.39, Si56 2.40, Si28 2.51, As295 2.44", "As295": "Cl297 2.20, Cl298 2.21, Si24 2.44", "Cl296": "Si23 2.09"}, "loewdin_charges_e": {"Si23": 0.37, "Si24": 0.1, "As295": 0.53, "Cl296": -0.24, "mean of all atoms": 0.04}, "gap_eV": {"r²SCAN+rVV10": 1.42, "HSE06-D3(BJ)": 1.85}, "dipole_e_Å": 0.1}]}, "structures": {"about": "Positions in Å of the reacting groups and the atoms that hold them, with the vacuum along +z. The slab is periodic in its plane, so two bonded atoms may be printed a cell apart. The minima and saddles are r²SCAN+rVV10's.", "the path's start": "Si23 7.69 10.66 13.68; Si24 11.51 10.66 13.71; Si27 7.75 13.15 13.57; Si28 11.47 13.16 13.57; Si54 5.75 9.87 12.55; Si55 9.61 9.82 12.55; Si56 13.45 9.87 12.56; As295 10.75 10.65 17.91; Cl296 8.69 10.45 17.22; Cl297 10.72 12.77 18.44; Cl298 10.54 9.79 19.90", "the path's end": "Si23 7.70 10.64 13.69; Si24 11.50 10.64 13.73; Si27 7.75 13.15 13.57; Si28 11.47 13.15 13.58; Si54 5.75 9.87 12.54; Si55 9.61 9.84 12.49; Si56 13.46 9.86 12.59; As295 11.11 9.70 15.95; Cl296 7.71 9.93 15.66; Cl297 10.91 11.64 16.98; Cl298 13.18 9.17 16.45"}, "run_times": ["relaxations with the learned potential PET-MAD and D3(BJ) (294 atoms): 71 s on 8 vCPUs (AMD EPYC).", "r²SCAN+rVV10 relaxation in our DFT code, with the learned potential PET-MAD choosing the steps, 4 runs (294 atoms): 147 to 1,146 s each on 16 vCPUs (AMD EPYC, Intel Xeon).", "a run of our DFT code that needed more memory, 6 runs (294 to 298 atoms): 114 to 494 s each on 16 vCPUs (AMD EPYC, Intel Xeon, Intel Xeon 6975P-C).", "r²SCAN+rVV10 single point in our DFT code, with a search for lower electronic states, 12 runs (294 to 298 atoms): 250 to 1,131 s each on 32 vCPUs (AMD EPYC, Intel Xeon).", "search for the step's paths with the learned potential PET-MAD and D3(BJ) (298 atoms): 2,542 s on 16 vCPUs (AMD EPYC).", "r²SCAN+rVV10 relaxation in our DFT code, with the learned potential PET-MAD choosing the steps, 6 runs (294 to 298 atoms): 236 to 4,099 s each on 32 vCPUs (AMD EPYC, Intel Xeon).", "r²SCAN+rVV10 relaxation of a molecule in our DFT code, with the learned potential PET-MAD choosing the steps (4 atoms): 27 s on 8 vCPUs (AMD EPYC).", "r²SCAN+rVV10 single point of a molecule in our DFT code, with a search for lower electronic states (4 atoms): 27 s on 8 vCPUs (AMD EPYC).", "r²SCAN+rVV10 search for saddles and their ends in our DFT code, with the learned potential PET-MAD choosing the steps (298 atoms): 4,205 s on 32 vCPUs (Intel Xeon).", "search for the lowest product with the learned potential PET-MAD and D3(BJ) (298 atoms): 508 s on 16 vCPUs (Intel Xeon).", "rev-vdW-DF2 single point in our DFT code, with a search for lower electronic states, 2 runs (294 to 298 atoms): 270 to 309 s each on 32 vCPUs (AMD EPYC, Intel Xeon 6975P-C).", "RPBE single point in our DFT code, with a search for lower electronic states (298 atoms): 915 s on 16 vCPUs (AMD EPYC 9755).", "HSE06-D3(BJ) single point in our DFT code, with a search for lower electronic states (298 atoms): 56 s on one H100.", "ωB97M-V single point in our DFT code, with a search for lower electronic states (298 atoms): 259 s on one H100.", "rev-vdW-DF2 single point of a molecule in our DFT code, with a search for lower electronic states (4 atoms): 19 s on 8 vCPUs (AMD EPYC).", "RPBE single point of a molecule in our DFT code, with a search for lower electronic states (4 atoms): 6 s on 8 vCPUs (AMD EPYC).", "HSE06-D3(BJ) single point of a molecule in our DFT code, with a search for lower electronic states (4 atoms): 12 s on 8 vCPUs (AMD EPYC).", "ωB97M-V single point of a molecule in our DFT code, with a search for lower electronic states (4 atoms): 131 s on 8 vCPUs (Intel Xeon).", "RPBE single point in our DFT code, with a search for lower electronic states (294 atoms): 213 s on 32 vCPUs (AMD EPYC).", "HSE06-D3(BJ) single point in our DFT code, with a search for lower electronic states (294 atoms): 51 s on one H200.", "ωB97M-V single point in our DFT code, with a search for lower electronic states (294 atoms): 304 s on one H200.", "rev-vdW-DF2 single points on 2 structures in our DFT code, with a search for lower electronic states (298 atoms): 560 s on 32 vCPUs (Intel Xeon).", "RPBE single points on 2 structures in our DFT code, with a search for lower electronic states (298 atoms): 878 s on 16 vCPUs (Intel Xeon).", "HSE06-D3(BJ) single points on 2 structures in our DFT code, with a search for lower electronic states (298 atoms): 3,736 s on 32 vCPUs (Intel Xeon).", "a run of our DFT code that needed more memory (298 atoms): 1,270 s on 32 vCPUs (AMD EPYC).", "a run of our DFT code that needed more memory (298 atoms): 4,467 s on 60 vCPUs (Intel Xeon).", "ωB97M-V single points on 2 structures in our DFT code, with a search for lower electronic states (298 atoms): 15,341 s on 32 vCPUs (Intel Xeon).", "r²SCAN+rVV10 force constants by finite differences in our DFT code, 2 runs (298 atoms): 4,659 to 8,370 s each on 16 vCPUs (Intel Xeon).", "r²SCAN+rVV10 force constants by finite differences in our DFT code (4 atoms): 64 s on 8 vCPUs (AMD EPYC).", "r²SCAN+rVV10 force constants by finite differences in our DFT code (294 atoms): 4,057 s on 32 vCPUs (AMD EPYC)."]}